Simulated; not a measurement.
{"formula": "Li5NiSi2O8", "space_group": "C2", "property": "effective masses", "method": {"name": "r²SCAN+U without spin–orbit coupling or phonons, as the bare bands' conductivity masses, averaged over each edge's carriers at 300 K", "program": "The DFT code and BoltzTraP2 26.3.1"}, "notes": ["A carrier's mass is the harmonic mean over directions.", "The distance to the next band is the least at one k-point, among the states within 0.1 eV of the edge.", "A density-of-states mass is that of one band with both spins which would hold as many carriers.", "The moments are held in their order, which a real crystal may have lost at 300 K. Another order, even of nearly the same energy, can halve or double a heavy mass.", "These masses can depend strongly on the U, and with the same U two codes differed by a quarter in one of our tests. Real carriers in such a crystal may hop as small polarons, which are left out.", "Coordinates of k are in the reciprocal axes of the conventional cell.", "The remaining notes are on the crystal's structure and ground state.", "In our tests on oxides, the gap in r²SCAN with a U missed measured ones by 0.5 eV on average, and was about as often too wide as too narrow.", "r²SCAN+U can choose the wrong magnetic order, or give one to a crystal that really has none."], "caution": "Some of these results are doubtful; see the notes after them.", "structure": {"cell": {"a": 7.23, "b": 7.32, "c": 6.223, "beta": 90.41}, "sites": [["Li", "2a", 0, 0, 0], ["Li", "2a", 0, 0.3514, 0], ["Li", "2b", 0, 0.3628, 0.5], ["Li", "4c", 0.1889, 0.6522, 0.7612], ["Ni", "2b", 0, 0.9917, 0.5], ["Si", "4c", 0.1762, 0.6629, 0.246], ["O", "4c", 0.0292, 0.4992, 0.2511], ["O", "4c", 0.0445, 0.8525, 0.2619], ["O", "4c", 0.1923, 0.1617, 0.5323], ["O", "4c", 0.1985, 0.1718, 0.9643]], "relaxed_in": "r²SCAN+U (U = 2.4 eV on Ni)", "starting_structure": "a calculated one from the Alexandria database"}, "values": {"electron_mass_mₑ": 13, "electron_masses_by_direction_mₑ": {"at 5° from a": 10, "along b": 10, "at 5° from the normal to the ab plane": 29}, "electron_density_of_states_mass_mₑ": 13, "effective_density_of_conduction_states_at_300_K_per_cm3": 1.2e+21, "conduction_bottom_at": "Γ", "distance_to_the_next_conduction_band_of_its_spin_eV": 0.02, "distance_to_the_conduction_bottom_of_the_other_spin_eV": 3.95, "hole_mass_mₑ": 7.8, "hole_masses_by_direction_mₑ": {"along b": 4.9, "at 11° from [10−1]": 6.7, "at 2° from [101]": 33}, "hole_density_of_states_mass_mₑ": 9.3, "effective_density_of_valence_states_at_300_K_per_cm3": 7.2e+20, "valence_top_at": "near k = (0.83, 0, −0.4)", "distance_to_the_next_valence_band_of_its_spin_eV": 0.03, "distance_to_the_valence_top_of_the_other_spin_eV": 0.04}, "ground_state": {"method": "r²SCAN+U", "program": "dft", "energy_above_hull_meV_per_atom": 65, "magnetic_order": "ferromagnetic", "kind_of_order_is_decided_in_this_method": false}, "notes_on_the_results": {"notes": ["The gap of these bands, 1.42 eV, is well under HSE06's, 2.62, but HSE06 can overstate the gaps of such compounds, so either may be the nearer.", "The remaining notes are on the crystal's structure and ground state.", "The magnetic order is undecided, since the lowest states are too close to rank with confidence."], "on_the_method": {"known_error": "We have no test on magnets or on bands as narrow as its electrons' and holes', whose masses depend strongly on the functional and the U, and whose real carriers often hop as small polarons."}}, "run_times": {"this_property": ["r²SCAN+U single point with band energies, 6 runs (16 atoms, 256 k-points, spin-polarised): from 16 s (bands at 5 k-points) to 50 s (bands at 320 k-points) on 16 vCPUs (Intel Xeon), summing to 3.4 min.", "BoltzTraP2, band interpolation and Boltzmann transport (16 atoms, 11 bands, 356 irreducible k-points): 7 s on 4 vCPUs (AMD EPYC).", "Together these used 55 vCPU-minutes."]}}